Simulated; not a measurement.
{"formula": "Ba2Sn", "space_group": "Pnma", "property": "point defect", "of": {"defect": "In on Sn's site"}, "method": {"name": "DD-RSH-CAM supercell at one k-point, with the atoms held where r²SCAN left them after a search in PBEsol, and corrected for its size", "program": "VASP 6.6.1, with our DFT code for the band gap and the permittivities, and pydefect 0.10.1 for the correction", "known_error": "Four deep acceptors' levels were 0.4 to 1.2 eV deeper than measured."}, "notes": ["Charges from +3 to −1 were calculated, in a supercell of 48 atoms whose images lie 13.8 Å apart. There, at one mean-value k-point, away from Γ, VASP relaxed 18 defect structures with PBEsol, and then, with r²SCAN, the best at each charge that the defect held. A relaxation stops, often at its first step in the second functional, once it is predicted to gain under 4 meV more in the first or 8 meV in the second, and that gain is counted. One that runs out of steps may have up to 50 meV left. The size correction (after Kumagai and Oba) uses a static permittivity of 23 to 30 by axis, from our DFT code's perturbation theory with r²SCAN. That functional gives this crystal a direct gap of only 0.25 eV, so the permittivity is a rough one, from a coarse k-mesh that avoids the points of high symmetry.", "VASP then ran DD-RSH-CAM on four of the defect's structures and on the perfect cell, with the atoms held. Those are the states that were stable in r²SCAN or might become so, and the hybrid hasn't tested any other charge. The valence-band top is the perfect cell's highest level, moved by r²SCAN's step from its k-point to the true top, and the gap of 0.2 eV is DD-RSH-CAM's by our DFT code. These values leave out spin–orbit coupling, which hardly changes the ground state's gap. DD-RSH-CAM's share of exact exchange falls from 100% at short range to 6% at long range, which is the inverse of the crystal's electronic permittivity, and is half way between at 0.4 Å.", "Only the nearest neighbours are listed, so longer bonds may be left out."], "caution": "Some of these results are doubtful; see the notes after them.", "structure": {"cell": {"a": 8.816, "b": 5.672, "c": 10.656}, "sites": [["Ba", "4c", 0.0202, 0.25, 0.178], ["Ba", "4c", 0.1533, 0.25, 0.5795], ["Sn", "4c", 0.2491, 0.25, 0.8975]], "relaxed_in": "r²SCAN", "starting_structure": "a calculated one from the Materials Project"}, "values": {"host_band_gap_eV": 0.24, "stable_charges": [0, -1], "transition_levels": [{"charges": "0/-1", "above_valence_band_eV": 0.19, "below_conduction_band_eV": 0.05}]}, "ground_state": {"method": "r²SCAN", "program": "our DFT code", "energy_above_hull_meV_per_atom": 0, "magnetic_order": "none"}, "notes_on_the_results": {"notes": ["Those differ slightly, which adds to the error of any difference between the runs, and can by itself fail a check.", "As the Fermi level rises through the gap, the defect's charge goes from 0 to −1. (0/−1) lies 0.19 eV above the valence-band top and 0.05 eV below the conduction-band bottom. No positive state was found to be stable in the gap (though the crossing (+1/0) lies only 0.06 eV inside the valence band).", "Counting from the valence-band top, the study from r²SCAN's energies, in HSE06's gap of 0.4 eV, has (+1/0) at 0.03 eV; (0/−1) at 0.31 eV. That puts (+1/0) 0.33 eV and (0/−1) 0.06 eV below HSE06's conduction-band bottom.", "At a charge of −1, it has 9 Ba at 3.49 to 4.23 Å, where Sn had 9 Ba at 3.49 to 4.20 Å. At a charge of 0, with one unpaired electron and 39% of the atoms' spin on one In, it has 9 Ba at 3.51 to 4.23 Å, where Sn had 9 Ba at 3.49 to 4.20 Å.", "The level (0/−1) lies so near the conduction-band bottom that the charge −1 may not be stable.", "The remaining notes are on the crystal's structure and ground state.", "In r²SCAN, a gap as narrow as this crystal's is often half the real one, or less."]}, "run_times": {"this_property": ["Our DFT code, r²SCAN DFPT permittivity and Born charges with their ground state (12 atoms, 90 k-points, further k-points of its own for the field's response): 85 s on 16 vCPUs (AMD EPYC).", "Our DFT code, RPA@r²SCAN dielectric matrix at one q-point with its ground state (12 atoms, 2 k-points, 2,223 empty bands, 100 eV screening cutoff): 1.9 min on 16 vCPUs (AMD EPYC).", "Our DFT code, DD-RSH-CAM single point (12 atoms, 45 k-points): 2.0 min on 32 vCPUs (AMD EPYC).", "Our DFT code, DD-RSH-CAM's screened stand-in single point with band energies, 3 runs (12 atoms, 45 k-points): from 3.0 min (bands at 3 k-points) to 4.9 min (bands at 7 k-points) on 32 vCPUs (AMD EPYC), summing to 12 min.", "Our DFT code, r²SCAN single point, 2 runs (12 atoms): 11 s (24 k-points) and 22 s (90 k-points) on 4 vCPUs (AMD EPYC).", "Our DFT code, HSE06 single point with band energies, 2 runs (12 atoms, 45 k-points): 2.4 min (bands at 3 k-points) and 3.1 min (bands at 7 k-points) on 32 vCPUs (AMD EPYC).", "Our DFT code, r²SCAN single point with band energies (12 atoms, 54 k-points, bands at 4 k-points): 16 s on 4 vCPUs (AMD EPYC).", "Our DFT code, r²SCAN DFPT permittivity and Born charges with their ground state (12 atoms, 16 k-points): 3.3 min on 16 vCPUs (AMD EPYC).", "Our DFT code, r²SCAN DFPT Γ-point phonons with their ground state (12 atoms, 16 k-points): 5.2 min on 16 vCPUs (AMD EPYC).", "pydefect, finite-size charge corrections, 23 runs: 2 to 3 s each on 4 vCPUs, summing to 51 s.", "Its runs, timed or not, include those on the perfect crystal, and the semilocal search for the defect's structures."]}}